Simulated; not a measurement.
{"formula": "Cs4RbKAs2", "space_group": "P-6m2", "property": "electric field gradients and quadrupole couplings", "method": {"name": "r²SCAN+rVV10", "program": "dft", "known_error": "In our tests on 74 crystals, 83 quadrupole couplings of various elements lay typically 10% from the measured ones, and within 25% four times in five, though small ones can be far off."}, "notes": ["The gradients are for atoms at rest. Vzz is the tensor's principal value of largest size. A coupling is the size of eQVzz/h, for the isotope's tabulated quadrupole moment Q (Stone, IAEA, INDC(NDS)-0833, 2021). A site's number counts its element's sites in the structure's order."], "caution": "The crystal's structure or ground state is in some doubt; see the notes after the results.", "values": {"sites": {"Cs1": {"Vzz_1e21_V_per_m2": -5.48, "asymmetry": 0.0, "isotope": "133Cs", "quadrupole_coupling_size_MHz": 0.454, "highest_NQR_line_MHz": 0.097}, "Cs2": {"Vzz_1e21_V_per_m2": -5.6, "asymmetry": 0.0, "isotope": "133Cs", "quadrupole_coupling_size_MHz": 0.464, "highest_NQR_line_MHz": 0.099}, "Rb": {"Vzz_1e21_V_per_m2": 10.4, "asymmetry": 0.0, "isotope": "87Rb", "quadrupole_coupling_size_MHz": 33.5, "highest_NQR_line_MHz": 16.8}, "K": {"Vzz_1e21_V_per_m2": 4.11, "asymmetry": 0.0, "isotope": "39K", "quadrupole_coupling_size_MHz": 6.0, "highest_NQR_line_MHz": 3.0}, "As1": {"Vzz_1e21_V_per_m2": 1.78, "asymmetry": 0.0, "Vzz_axis": "along c (towards a neighbouring Cs)", "isotope": "75As", "quadrupole_coupling_size_MHz": 13.4, "highest_NQR_line_MHz": 6.69}, "As2": {"Vzz_1e21_V_per_m2": -0.77, "asymmetry": 0.0, "Vzz_axis": "along c (towards a neighbouring Cs)", "isotope": "75As", "quadrupole_coupling_size_MHz": 5.81, "highest_NQR_line_MHz": 2.91}}}, "structure": {"cell": {"a": 5.971, "c": 11.353}, "sites": [["Cs", "2g", 0, 0, 0.3334], ["Cs", "2h", "1/3", "2/3", 0.1664], ["Rb", "1e", "2/3", "1/3", 0], ["K", "1f", "2/3", "1/3", 0.5], ["As", "1a", 0, 0, 0], ["As", "1d", "1/3", "2/3", 0.5]], "relaxed_in": "r²SCAN+rVV10", "starting_structure": "a calculated one from the Open Quantum Materials Database"}, "ground_state": {"method": "r²SCAN+rVV10", "program": "dft", "energy_above_hull_meV_per_atom": 1, "magnetic_order": "none"}, "notes_on_the_results": {"notes": ["By Löwdin's projections, As1's p orbital along the axis of Vzz holds 1.36 electrons, and the two across it 1.41 each on average; As2's p orbital along the axis of Vzz holds 1.36 electrons, and the two across it 1.39 each on average. These counts move charge from anions to cations, so they compare only between sites with like neighbours, and to about 0.03 electron. In our tests an imbalance of under 0.2 electron followed the gradient poorly.", "The remaining notes are on the crystal's structure and ground state.", "In r²SCAN+rVV10, a gap as narrow as this crystal's is often half the real one, or less."]}, "run_times": {"this_property": ["r²SCAN+rVV10 single point with electric field gradients (8 atoms, 196 k-points): 35 s on 4 vCPUs (Intel Xeon).", "r²SCAN+rVV10 single point (8 atoms, 196 k-points): 27 s on 4 vCPUs (Intel Xeon).", "Together these used 4.1 vCPU-minutes."]}}